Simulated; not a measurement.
{"formula": "Ca7IrN6", "space_group": "Ibam", "property": "magnetic ordering temperature, exchange couplings and magnons", "method": {"name": "r²SCAN linear response, with a classical Monte Carlo", "program": "The DFT code and UppASD 6.0.2", "known_error": "On insulators it came within a fifth of the measured ordering temperature for 10 of 16 in our first test, but within a quarter for only 3 of 11 in a second, where it gave 0.5 to 5 times the measured one."}, "notes": ["These values belong to the calculated collinear order, which may well not be the real one, and another order would have others.", "The spins are turned slightly, with all the electrons free to relax, and the energy is mapped on E = −Σ J e·e over pairs of unit vectors, so a positive J favours parallel spins.", "The response is on a k-mesh of 45 points, with 572 empty bands and a smearing of 0.05 eV.", "The model leaves out anisotropy, which can hold a collinear order against a small gain.", "The Curie–Weiss temperature is much rougher than an ordering temperature, and can have the wrong sign where couplings compete.", "A coupling's neighbours are the number of such pairs that an atom of its first site has, on average.", "With the same couplings, quantum spins S would have mean-field and Curie–Weiss temperatures (S + 1)/S times as large as these classical ones.", "An element's sites are numbered as they come in the structure.", "The values leave out spin–orbit coupling.", "The remaining notes are on the crystal's structure and ground state.", "With spin–orbit coupling a gap in r²SCAN is usually too narrow, so it needn't be nearer the real one than the gap without.", "The magnetic orders were compared without spin–orbit coupling, which is strong on Ir, and can change which is lowest.", "r²SCAN can choose the wrong magnetic order, or give one to a crystal that really has none."], "caution": "Some of these results are doubtful; see the notes after them.", "values": {"neel_temperature_K": null, "mean_field_temperature_K": null, "curie_weiss_temperature_K": -366, "model_keeps_the_order": false, "magnon_bandwidth_meV": null, "mean_spins_with_what_they_induce_μB": {"Ir": 2.45}, "chief_couplings": [{"pair": "Ir–Ir", "distance_Å": 6.04, "neighbours": 1, "spins": "opposed", "J_meV": -1.4}, {"pair": "Ir–Ir", "distance_Å": 6.04, "neighbours": 1, "spins": "opposed", "J_meV": -1.0}, {"pair": "Ir–Ir", "distance_Å": 6.37, "neighbours": 2, "spins": "opposed", "J_meV": -22.4}, {"pair": "Ir–Ir", "distance_Å": 6.64, "neighbours": 4, "spins": "half opposed", "J_meV": -12.2}, {"pair": "Ir–Ir", "distance_Å": 11.19, "neighbours": 4, "spins": "half opposed", "J_meV": 1.5}]}, "structure": {"cell": {"a": 6.366, "b": 11.666, "c": 12.074}, "sites": [["Ca", "4a", 0, 0, 0.25], ["Ca", "8j", 0.2238, 0.0461, 0], ["Ca", "16k", 0.127, 0.2799, 0.1307], ["Ir", "4b", 0.5, 0, 0.25], ["N", "8j", 0.1074, 0.8502, 0], ["N", "16k", 0.203, 0.3828, 0.3032]], "relaxed_in": "r²SCAN", "starting_structure": "a calculated one from the Materials Project"}, "ground_state": {"method": "r²SCAN", "program": "dft", "energy_above_hull_meV_per_atom": 86, "magnetic_order": "antiferromagnetic"}, "notes_on_the_results": {"notes": ["In this calculation it is an insulator, with a gap of 0.50 eV. That is judged on a k-mesh, between whose points so narrow a gap may close. The moment on N2 (0.20 μB) counts as induced, and not as a spin.", "All of one atom's couplings add up to: Ir +49.4 meV. In such a sum each counts as positive where it favours this order. The model fades them out between 7 and 14 Å, and each sum is of the faded ones, though the chief couplings are given whole. Pairs that the crystal's symmetry relates have different couplings in this order, which no Heisenberg model on a rigid lattice would give. One cause may be that the order strains the cell, so that the pairs' lengths differ from those listed by up to 0.02 Å. The couplings are therefore averaged, and then add up to: Ir +47.8 meV. In the model, parallel spins lie 71 meV per spin above this order, with the structure held.", "Cooled in UppASD, the model ends in a spiral or canted state, 3.7 meV per spin below this order. That gain is 13.3% of the cooled state's energy. In that state the Ir–Ir pairs at 6.64 Å that are parallel in this order have a mean cosine of −0.31, and the Ir–Ir pairs at 6.64 Å that are opposed in this order have a mean cosine of −0.31. That is for the averaged couplings. With those that were calculated, a small turn lowers this order's energy.", "In a classical Monte Carlo (UppASD) the cooled state orders at 80 K, against 213 K in mean field. Since that state isn't the collinear order that was calculated, neither of its temperatures is given as a value. Couplings from small turns may not hold so far from the calculated order, so they suggest only that turning some spins would lower it.", "The remaining notes are on the crystal's structure and ground state.", "In its magnetic order, a distortion shifts atoms by up to 0.01 Å, which is averaged out in the structure that is given.", "The ground state's band edges weren't searched for again with spin–orbit coupling, so its gap with that may be too wide.", "Without a U, the gap in r²SCAN of a compound with moments on an open d shell can be several times too narrow."]}, "run_times": {"this_property": ["r²SCAN single point (56 atoms, 18 k-points, spin-polarised, light settings): 18 s on 16 vCPUs (AMD EPYC).", "r²SCAN single point with exchange couplings (56 atoms, 45 k-points, spin-polarised): 23 min on 32 vCPUs (AMD EPYC).", "UppASD, classical Heisenberg Monte Carlo temperature scan with the model's ground state (4 spins and 116 couplings per cell, supercells of some thousands of spins): 61 s on 16 vCPUs (AMD EPYC).", "Together these used 13 vCPU-hours."]}}